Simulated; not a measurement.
{"formula": "K2AgFeF6", "space_group": "Fm-3m", "property": "band gap", "method": {"name": "HSE06, without phonons or spin–orbit coupling", "program": "dft", "known_error": "In our tests on 44 magnetic insulators of 3d metals, HSE06 missed the measured gap, mostly an edge of absorption, by 0.7 eV on average, and was usually too wide."}, "notes": ["Whether the gap is direct is judged in the zone of the magnetic cell, which is twice as large as the crystal's primitive cell and folds its bands.", "Excitations within a partly filled d shell can absorb light far below this gap.", "The remaining notes are on the crystal's structure and ground state.", "r²SCAN+U can choose the wrong magnetic order, or give one to a crystal that really has none."], "caution": "The crystal's structure or ground state is in some doubt; see the notes after the results.", "structure": {"cell": {"a": 8.577}, "sites": [["K", "8c", 0.25, 0.25, 0.25], ["Ag", "4a", 0, 0, 0], ["Fe", "4b", 0.5, 0.5, 0.5], ["F", "24e", 0.2745, 0, 0]], "relaxed_in": "r²SCAN+U (U = 2.5 eV on Fe)", "starting_structure": "a calculated one from the Materials Project"}, "values": {"band_gap_eV": 3.3, "gap_type": "indirect, but nearly direct", "least_direct_gap_eV": 3.31, "sizes_of_the_largest_moments_within_atomic_spheres_μB": {"Fe": 4.1}}, "ground_state": {"method": "r²SCAN+U", "program": "dft", "energy_above_hull_meV_per_atom": 19, "band_gap_eV": 1.95, "magnetic_order": "antiferromagnetic"}, "notes_on_the_results": {"notes": ["The remaining notes are on the crystal's structure and ground state.", "Another structure of this formula, one from OQMD in space group R-3, lies 12 meV per atom below the crystal."]}, "run_times": {"this_property": ["HSE06 single point with band energies (20 atoms, 32 k-points, bands at 1 k-point, spin-polarised): 34 s on 16 vCPUs (AMD EPYC)."]}}